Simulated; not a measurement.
{"formula": "AlCrV2O6", "space_group": "R3", "property": "Bader charges", "method": {"name": "r²SCAN+U (U = 1 eV on Cr and 1 eV on V), with Bader's analysis of the density", "program": "our DFT code", "known_error": "In our tests on over 100 crystals, our DFT code's and VASP's mean charges of an element differed by 0.01 e in the median, and by about 0.3 e at most, in perchlorates, where our DFT code's match a calculation with all the electrons."}, "notes": ["A Bader charge is not an oxidation state: in a salt it's usually smaller, and in an alloy it also counts how the atoms share the space.", "Our own script averages the atoms' charges, and gives any maximum of the density on a bond between two like atoms of a non-metal or metalloid to those atoms.", "The remaining notes are on the crystal's structure and ground state.", "In our tests on oxides, the gap in r²SCAN with a U missed measured ones by 0.5 eV on average, and was about as often too wide as too narrow.", "r²SCAN+U can choose the wrong magnetic order, or give one to a crystal that really has none."], "structure": {"cell": {"a": 4.967, "c": 13.514}, "sites": [["Al", "3a", 0, 0, 0], ["Cr", "3a", 0, 0, 0.4971], ["V", "3a", 0, 0, 0.2954], ["V", "3a", 0, 0, 0.7969], ["O", "9b", 0.0333, 0.6871, 0.0651], ["O", "9b", 0.0413, 0.3627, 0.5688]], "relaxed_in": "r²SCAN+U (U = 1 eV on Cr and 1 eV on V)", "starting_structure": "a calculated one from the Alexandria database"}, "values": {"mean_charges_e": {"Al": 2.59, "Cr": 1.86, "V": 1.96, "O": -1.39}, "mean_basin_volumes_Å3": {"Al": 3.2, "Cr": 7.7, "V": 7.9, "O": 11.6}}, "ground_state": {"method": "r²SCAN+U", "program": "our DFT code", "energy_above_hull_meV_per_atom": 27, "magnetic_order": "ferrimagnetic"}, "run_times": {"this_property": ["Our DFT code, r²SCAN+U single point with Bader charges (10 atoms, 432 k-points, spin-polarised): 62 s on 4 vCPUs (AMD EPYC)."]}}